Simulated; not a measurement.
{"formula": "Sr5Au2O8", "space_group": "I4/mmm", "property": "effective masses", "method": {"name": "r²SCAN without spin–orbit coupling or phonons, as the bare bands' conductivity masses, averaged over each edge's carriers at 300 K", "program": "The DFT code and BoltzTraP2 26.3.1", "known_error": "We have no test on the edges of a gap that may lie between d levels, whose masses depend strongly on the functional."}, "notes": ["A carrier's mass is the harmonic mean over directions.", "The distance to the next band is the least at one k-point, among the states within 0.1 eV of the edge.", "Spin–orbit coupling on its heavy atoms can change the masses markedly.", "Coordinates of k are in the reciprocal axes of the conventional cell.", "The remaining notes are on the crystal's structure and ground state.", "In our tests on compounds of Rh, Ir, Pd, Pt or Au with oxygen or a halogen, the gap in r²SCAN was typically 30 to 50% narrower than HSE06's, which may itself be too wide."], "caution": "Some of these results are doubtful; see the notes after them.", "values": {"electron_mass_mₑ": 0.6, "electron_masses_by_direction_mₑ": {"in the ab plane": 0.44, "along c": 2.3}, "electron_density_of_states_mass_mₑ": 0.73, "effective_density_of_conduction_states_at_300_K_per_cm3": 1.6e+19, "conduction_bottom_at": "zone-boundary point k = (1, 0, 0)", "distance_to_the_next_conduction_band_eV": 1.2, "hole_mass_mₑ": 1.7, "hole_masses_by_direction_mₑ": {"in the ab plane": 1.4, "along c": 3.4}, "hole_density_of_states_mass_mₑ": 1.8, "effective_density_of_valence_states_at_300_K_per_cm3": 5.9e+19, "valence_top_at": "zone-boundary point k = (1, 0, 0)", "distance_to_the_next_valence_band_eV": 0.14}, "structure": {"cell": {"a": 8.315, "c": 6.526}, "sites": [["Sr", "2a", 0, 0, 0], ["Sr", "8h", 0.2774, 0.2774, 0], ["Au", "4d", 0, 0.5, 0.25], ["O", "16n", 0, 0.2565, 0.2385]], "relaxed_in": "r²SCAN", "starting_structure": "a calculated one from the Materials Project"}, "ground_state": {"method": "r²SCAN", "program": "dft", "energy_above_hull_meV_per_atom": 0, "magnetic_order": "none"}, "notes_on_the_results": {"notes": ["The gap of these bands, 1.73 eV, is well under HSE06's with spin–orbit coupling, 2.96, so their edges may be other states than the real ones, or have other shapes."]}, "run_times": {"this_property": ["r²SCAN single point with band energies, 2 runs (15 atoms, 45 k-points): 7 s (bands at 19 k-points) and 12 s (bands at 36 k-points) on 4 vCPUs (AMD EPYC).", "r²SCAN single point with band energies, 4 runs (15 atoms, 45 k-points): from 9 s (bands at 99 k-points) to 19 s (bands at 320 k-points) on 16 vCPUs (AMD EPYC), summing to 50 s.", "BoltzTraP2, band interpolation and Boltzmann transport (15 atoms, 5 bands, 223 irreducible k-points): 8 s on 4 vCPUs (Intel Xeon).", "Together these used 15 vCPU-minutes."]}}